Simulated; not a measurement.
{"formula": "Pb2Ti3O8", "space_group": "C2/m", "property": "refractive index and optical absorption", "method": {"name": "r²SCAN+rVV10 by independent particles, moved to HSE06's gap, without excitons, local fields, phonons or spin–orbit coupling", "program": "dft", "known_error": "In our tests on 54 crystals with direct gaps over 1.2 eV, it missed the refractive index measured below the gap by 3% on average, while Abbe numbers were about a quarter too high, and absorption near the edge was often only half the measured."}, "notes": ["Local fields would lower the index and the absorption most for light polarised perpendicular to its layers. In our tests on four layered semiconductors, that index less the one within the layers was 0.2 to 0.6 too high, so a large birefringence may be half the real one, and a small one many times too small or of the wrong sign. If p, d or f levels of Pb form a band edge, spin–orbit coupling mixes them, which can brighten a weak or forbidden transition, though not one that parity forbids, and can shrink the spread between polarisations.", "The onsets share the error of HSE06's gap. In our tests on 25 oxides of early transition metals to which it gave 2 to 4 eV, HSE06 missed the measured gap, mostly an edge of absorption, by 0.4 eV on average, and was usually too wide.", "Coordinates of k are in the reciprocal axes of the conventional cell.", "The remaining notes are on the crystal's structure and ground state.", "The gap in r²SCAN+rVV10 is typically 20 to 30% too narrow, by our tests."], "values": {"refractive_index_at_long_wavelengths": 2.32, "electronic_permittivity": 5.4, "refractive_index_at_589_nm": 2.43, "refractive_index_at_589_nm_by_polarisation": {"at 11° from a": 2.39, "along b": 2.43, "at 30° from c": 2.47}, "birefringence_at_long_wavelengths": 0.069, "birefringence_at_589_nm": 0.077, "abbe_number": 16, "onset_of_direct_absorption_at_1_per_μm_eV": 3.58, "onset_above_band_gap_eV": 0.77, "onset_of_direct_absorption_at_10_per_μm_eV": 3.9, "direct_absorption_at_589_nm_per_μm": 0, "efficiency_of_an_ideal_solar_cell_0.5_μm_thick_by_direct_absorption_percent": 1.4}, "structure": {"cell": {"a": 12.213, "b": 5.999, "c": 5.133, "beta": 109.71}, "sites": [["Pb", "4i", 0.2932, 0, 0.8368], ["Ti", "2a", 0, 0, 0], ["Ti", "4h", 0, 0.2591, 0.5], ["O", "4i", 0.0874, 0, 0.3974], ["O", "4i", 0.4022, 0, 0.5365], ["O", "8j", 0.0905, 0.2272, 0.8908]], "relaxed_in": "r²SCAN+rVV10", "starting_structure": "a calculated one, made by putting other elements into a structure from the Materials Project or the Crystallography Open Database and relaxing it with the learned potential PET-OMat"}, "ground_state": {"method": "r²SCAN+rVV10", "program": "dft", "energy_above_hull_meV_per_atom": 39, "magnetic_order": "none"}, "notes_on_the_results": {"notes": ["Every transition is moved up by 0.95 eV, which makes the least direct gap 3.00 eV, as in HSE06. The band gap in HSE06 is 2.81 eV, and without phonons nothing is absorbed between the two.", "The transition across r²SCAN+rVV10's least direct gap, at the zone-boundary point k = (1, 0, 0), is weak: its Kane energy 2|p|²/m is 0.08 eV, as a mean over polarisations. The first transition at that point whose mean Kane energy is 1 eV or more lies 1.97 eV higher.", "Direct absorption that is under 1 per μm, but can still matter in a thick piece, begins at the least direct gap of 3.00 eV.", "Some polarisation reaches 1 per μm at 3.53 eV, and at 3.64 eV all of them do, a spread of 0.11 eV.", "Up to 10 eV, the mean ε₂, smoothed, has peaks of 7.9 at 5.3 eV and 7.6 at 8.0 eV.", "Sunlight (AM1.5G) offers 3.0 mA/cm² above the band gap of 2.81 eV, of which a film 500 nm thick on a mirror, with no reflection at its front, absorbs 0.6. With only the radiative loss of a perfect absorber with that gap, a film's efficiency would be 1.4%.", "Spin–orbit coupling, which is left out, narrows the band gap by 0.09 eV, but hardly changes the least direct one."]}, "run_times": {"this_property": ["HSE06 single point (13 atoms, 60 k-points): 54 s on 16 vCPUs (AMD EPYC).", "r²SCAN+rVV10 single point with independent-particle optics, 2 runs (13 atoms, 120 k-points): 43 s (1 k-point for the optics, 34 empty bands) and 7.4 min (54 empty bands) on 4 vCPUs (AMD EPYC).", "Together these used 47 vCPU-minutes."]}}